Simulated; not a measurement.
{"formula": "Y2CrO6", "space_group": "C2/c", "property": "Seebeck coefficient against doping and temperature", "of": {"carriers": "electrons"}, "method": {"name": "Boltzmann equation at a constant relaxation time, on HSE06's bands with spin–orbit coupling, as our own script fitted them to its levels and r²SCAN's", "program": "The DFT code and BoltzTraP2 26.3.1", "known_error": "In our only tests with gaps over 1 eV in r²SCAN, on three oxides and TiCoSb, whose gaps reach 2.2 eV, it fell short of all 14 measured coefficients, typically by a third."}, "notes": ["BoltzTraP2 interpolated the bands from 203 k-points that symmetry leaves distinct, and misses further points near the edges by about 3 meV.", "Each mass is that of one parabolic band with as many electrons and the same conductivity or Seebeck coefficient.", "The values without an axis are for grains of all orientations side by side. In so low a symmetry the axes are the conductivity's principal ones, which are found anew at each doping and temperature.", "While one sign of carrier conducts, the coefficient depends on how the relaxation time changes with energy, and not on its length. The second set of values has scattering in proportion to the density of states, which in doped crystals missed measurements by more, nearly always falling short, and sometimes had the wrong sign.", "Doping only moves the Fermi level in the static crystal's bands, which is crude at 10²¹ per cm³. Phonon drag and polarons are left out, and whether the crystal can be so doped or so heated isn't calculated.", "The remaining notes are on the crystal's structure and ground state.", "The gap in r²SCAN is typically 20 to 30% too narrow, by our tests."], "caution": "Some of these results are doubtful; see the notes after them.", "structure": {"cell": {"a": 13.301, "b": 4.316, "c": 8.108, "beta": 108.49}, "sites": [["Y", "8f", 0.175, 0.0115, 0.0861], ["Cr", "4e", 0, 0.4571, 0.25], ["O", "8f", -0.0007, 0.2299, 0.4126], ["O", "8f", 0.1051, 0.3263, 0.8062], ["O", "8f", 0.2408, 0.4699, 0.6216]], "relaxed_in": "r²SCAN", "starting_structure": "a calculated one from the Open Quantum Materials Database"}, "values": {"net_doping_per_cm3": [1e+18, 1e+19, 1e+20, 1e+21], "seebeck_coefficient_microvolt_per_K": {"300 K": [-692, -495, -301, -138], "600 K": [-797, -599, -402, -212], "900 K": [-846, -647, -449, -254]}, "seebeck_coefficient_with_scattering_by_density_of_states_microvolt_per_K": {"300 K": [-608, -411, -218, -70], "600 K": [-723, -525, -328, -147], "900 K": [-792, -594, -396, -207]}, "seebeck_coefficient_by_axis_microvolt_per_K": {"best conducting": {"300 K": [-703, -506, -313, -153], "600 K": [-808, -610, -413, -222], "900 K": [-854, -656, -457, -262]}, "second": {"300 K": [-684, -486, -292, -122], "600 K": [-785, -587, -390, -201], "900 K": [-834, -635, -437, -243]}, "third": {"300 K": [-658, -460, -264, -88], "600 K": [-751, -552, -355, -167], "900 K": [-810, -611, -413, -222]}}, "conductivity_over_relaxation_time_1e18_per_ohm_m_s": {"300 K": [0.0061, 0.061, 0.59, 4.9], "600 K": [0.0041, 0.041, 0.41, 3.7], "900 K": [0.0031, 0.031, 0.31, 2.9]}, "conductivity_over_relaxation_time_by_axis_1e18_per_ohm_m_s": {"best conducting": {"300 K": [0.01, 0.1, 0.97, 8.5], "600 K": [0.0075, 0.075, 0.75, 7.0], "900 K": [0.0059, 0.059, 0.59, 5.6]}, "second": {"300 K": [0.0069, 0.069, 0.67, 5.3], "600 K": [0.0043, 0.042, 0.42, 3.7], "900 K": [0.003, 0.03, 0.3, 2.8]}, "third": {"300 K": [0.0014, 0.014, 0.13, 0.76], "600 K": [0.00065, 0.0065, 0.063, 0.5], "900 K": [0.0004, 0.004, 0.04, 0.35]}}, "fermi_level_above_the_conduction_band_bottom_eV": {"300 K": [-0.14, -0.08, -0.02, 0.06], "600 K": [-0.36, -0.24, -0.12, 0.01], "900 K": [-0.6, -0.42, -0.24, -0.05]}, "conductivity_mass_in_electron_masses": {"300 K": [4.6, 4.6, 4.8, 5.8], "600 K": [6.8, 6.8, 6.9, 7.5], "900 K": [9.0, 9.0, 9.1, 9.6]}, "seebeck_mass_in_electron_masses": {"300 K": [4.7, 4.7, 4.8, 5.4], "600 K": [5.3, 5.3, 5.3, 5.3], "900 K": [5.1, 5.1, 5.1, 5.0]}, "highest_power_factor_over_relaxation_time_1e10_W_per_m_K2_s": {"300 K": 9.3, "600 K": 17, "900 K": 19}, "doping_at_that_power_factor_per_cm3": {"300 K": 1e+21, "600 K": 1e+21, "900 K": 1e+21}, "seebeck_coefficient_at_that_power_factor_microvolt_per_K": {"300 K": -138, "600 K": -212, "900 K": -254}, "gap_of_these_bands_eV": 3.14}, "ground_state": {"method": "r²SCAN", "program": "dft", "energy_above_hull_meV_per_atom": 0, "magnetic_order": "none"}, "notes_on_the_results": {"notes": ["The bands are r²SCAN's, corrected by a fit to HSE06's own levels at 39 k-points. Near the edges the fit misses a point that is left out of it by about 6 meV, on average.", "The bands have a gap of 3.14 eV, against a gap of 2.08 eV in r²SCAN with spin–orbit coupling.", "Within 0.3 eV of their bottom, the conduction bands have minima at the zone-boundary point k = (1, 0, 0) (one valley), at Γ (one valley, 0.10 eV higher), at the zone-boundary point k = (0, 0, 0.5) (one valley, 0.17 eV higher) and at the zone-boundary point k = (1, 0, −0.5) (one valley, 0.23 eV higher). Here k is in the reciprocal axes of the conventional cell. Valleys with a barrier of under 15 meV between them count as one.", "The highest power factor is sought among the dopings of 10¹⁷ to 10²¹ per cm³ that give the coefficient the carriers' own sign, and leave the Fermi level within 0.5 eV of the gap. At 300, 600 and 900 K it is still rising at one of those limits."]}, "run_times": {"this_property": ["r²SCAN+SOC single point with band energies, 5 runs (18 atoms, 60 k-points): from 16 s (bands at 9 k-points) to 31 s (bands at 73 k-points) on 16 vCPUs (AMD EPYC), summing to 2.1 min.", "Gaussian-process model of a hybrid's correction to the bands, 3 runs: 1 to 2 s each on 4 vCPUs (Intel Xeon), summing to 5 s.", "HSE06+SOC single point with band energies, 2 runs (18 atoms, 20 k-points, light settings): 95 s (bands at 12 k-points) and 2.0 min (bands at 18 k-points) on 16 vCPUs (AMD EPYC).", "BoltzTraP2, band interpolation and Boltzmann transport (18 atoms, 14 bands, 203 irreducible k-points): 6 s on 4 vCPUs (Intel Xeon).", "BoltzTraP2, band interpolation and search for valleys (18 atoms, 14 bands, 203 irreducible k-points): 3 s on 4 vCPUs (AMD EPYC).", "Together these used 93 vCPU-minutes."]}}